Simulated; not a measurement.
{"material": "amorphous Ge₃₅Se₆₅", "family": "infrared chalcogenide glasses", "design": {"base": "Se", "second": "Ge", "second_percent": 35, "third": null, "third_percent": 0, "fourth": null, "fourth_percent": 0}, "nominal_atomic_percent": {"Ge": 35.0, "Se": 65.0}, "method": "One cell of this glass, which learned potentials quenched from the melt and DFT then relaxed. One cell's values scatter about the glass's. The melts were cooled under a load, which was chosen to bring six trial glasses near their measured densities. So fast a quench leaves more disorder than a real glass has, and the composition may really crystallise or unmix. VASP then calculated the cells in r²SCAN+rVV10 at one k-point, without spin. A cell counts as relaxed if no force is over 0.15 eV/Å. A learned potential proposes how the ions follow a strain or a field, and directions in which it slides are pinned. That can leave one cell's modulus a fifth too high. The moduli are Voigt's averages, an upper bound. Neighbours are counted within 0.4 Å of the sum of their covalent radii but not across four-membered rings, and their means are over the atoms. The mean bond length averages each kind of bond's median. The formation energy is from the elements' crystals and molecules, whose runs had their own cutoff and k-meshes, with no correction. The electrons' responses are plain r²SCAN's. The spectrum is of independent electrons on a finer mesh, with the empty bands raised by HSE06's shift. Tauc's line is fitted where α is 100,000 to 400,000 per cm. The index is at 1550 nm, from that spectrum alone. The index leaves out the defects' absorption, below the Tauc gap or under 0.25 eV in r²SCAN. A nearly gapless cell's index can be a fifth from the others'.", "check_against_measurements": {"summary": "Against measurements on chalcogenide films and glasses, this method's mean error, and its root-mean-square error in a change, were: density 3% low and 4% (32 cases, and 1 with no value); Young's modulus 14% low and 20% (32 cases); index 7% high and 11% (18 cases); dielectric constant κ 4% high and 24% (8 cases, and 2 with no value); Tauc gap 22% low and 29% (27 cases). Over amorphous materials of all sorts, they were 1% high and 2% for 50 bond lengths, and 1% high and 13% for 53 coordination numbers. Between like materials the Tauc gap did no better than predicting no change. There were too few cases to judge dielectric constant κ. No formation energy or thermal conductivity was compared.", "properties": {"density": {"bar": "met", "least_change_taken_as_resolved": "10%"}, "Young's modulus": {"bar": "missed, with an error in a change of 20%, against a bar of 13% and 44% for predicting no change", "least_change_taken_as_resolved": "22%"}, "refractive index": {"bar": "missed, with an error in a change of 11%, against a bar of 3.5% and 22% for predicting no change", "least_change_taken_as_resolved": "13%"}, "mean bond length": {"bar": "missed, with an error in a change of 2.7% among films, against a bar of 2% and 22% for predicting no change", "least_change_taken_as_resolved": "4%"}, "mean coordination number": {"bar": "missed, with an error in a change of 13% (15% among films), against a bar of 10% and 69% for predicting no change", "least_change_taken_as_resolved": "17%"}}, "failed": {"Tauc gap, between like materials": "an error in a change of 29%, against a bar of 9% and 24% for predicting no change"}}, "atoms_in_the_cell": {"Ge": 35, "Se": 65}, "density_g_per_cm3": 4.167, "youngs_modulus_gpa": 12.65, "mean_coordination": 2.7, "mean_bond_length_angstrom": 2.386, "formation_energy_ev_per_atom": -0.197, "static_dielectric_constant": 8.739, "refractive_index": 2.493, "tauc_gap_ev": 1.343, "bulk_modulus_gpa": 10.504, "shear_modulus_gpa": 4.868, "electronic_dielectric_constant": 6.025, "hse06_gap_between_levels_at_gamma_ev": 1.518, "failures": [], "structure_from_the_learned_potential": {"cubic_cell_side_angstrom": 14.368, "positions_angstrom": {"Ge": [[7.412, 12.555, 14.35], [10.889, 8.409, 6.49], [6.106, 2.686, 5.588], [12.246, 5.129, 14.155], [12.349, 11.511, 5.881], [0.512, 5.095, 4.774], [0.404, 13.987, 6.064], [11.202, 10.053, 3.516], [2.074, 13.991, 2.875], [6.655, 6.308, 12.448], [6.794, 11.01, 2.58], [2.1, 11.733, 8.484], [3.055, 7.356, 3.357], [8.618, 0.299, 12.071], [1.671, 2.393, 11.406], [8.63, 2.584, 7.59], [10.979, 2.267, 1.389], [5.312, 9.9, 5.136], [12.983, 5.204, 7.25], [5.323, 8.757, 8.682], [3.926, 5.054, 11.982], [1.893, 12.888, 0.011], [8.665, 9.751, 6.736], [8.148, 11.691, 10.639], [4.59, 6.222, 1.003], [12.322, 7.033, 11.49], [0.849, 9.449, 10.341], [2.991, 13.94, 11.096], [8.568, 2.959, 3.096], [14.131, 10.159, 13.525], [11.233, 2.587, 9.215], [11.698, 8.698, 0.412], [12.335, 1.942, 12.568], [2.559, 2.21, 5.375], [8.199, 8.559, 10.07]], "Se": [[13.147, 3.954, 9.3], [8.278, 12.831, 2.19], [10.3, 1.366, 3.48], [3.218, 4.652, 14.22], [6.522, 0.128, 13.493], [11.022, 6.413, 7.798], [1.174, 1.563, 7.167], [9.012, 3.345, 9.796], [13.31, 11.097, 3.753], [10.056, 11.532, 5.067], [7.262, 9.047, 3.971], [0.722, 6.861, 3.217], [3.821, 1.567, 12.058], [12.727, 9.721, 7.338], [0.163, 2.632, 13.233], [0.887, 5.922, 6.987], [6.324, 2.238, 3.288], [3.728, 0.365, 4.465], [7.614, 7.514, 8.089], [2.26, 0.726, 0.809], [1.695, 11.992, 6.161], [12.682, 13.543, 7.043], [4.615, 5.583, 3.273], [8.958, 4.983, 4.35], [2.549, 9.409, 8.684], [13.993, 6.25, 13.122], [10.597, 6.641, 0.638], [12.687, 4.271, 5.095], [11.266, 7.792, 4.182], [3.358, 12.205, 12.654], [10.232, 10.282, 1.368], [8.993, 3.461, 0.842], [7.69, 4.5, 6.253], [10.779, 1.948, 6.963], [3.571, 8.382, 1.278], [5.635, 10.766, 7.283], [14.024, 12.515, 13.609], [11.505, 0.497, 14.29], [1.62, 9.094, 12.554], [0.851, 0.364, 10.438], [5.119, 11.912, 3.95], [8.816, 7.138, 11.83], [2.293, 11.746, 2.051], [13.886, 9.1, 1.249], [7.639, 13.77, 9.845], [2.224, 4.522, 10.412], [10.953, 3.871, 12.539], [14.311, 0.072, 3.792], [12.842, 3.722, 1.621], [6.989, 0.982, 7.0], [4.588, 7.361, 11.816], [6.16, 10.558, 0.331], [9.758, 10.292, 9.464], [3.984, 13.066, 9.127], [1.673, 3.406, 3.589], [0.173, 11.725, 9.905], [6.869, 6.378, 0.433], [6.116, 4.148, 11.617], [13.837, 7.698, 9.68], [4.151, 3.616, 6.485], [12.018, 9.507, 12.503], [11.852, 0.728, 10.57], [9.254, 12.095, 12.773], [6.363, 10.004, 10.833], [3.369, 8.569, 5.374]]}}, "structure_relaxed_by_dft": {"cubic_cell_side_angstrom": 14.516, "positions_angstrom": {"Ge": [[7.736, 12.721, 14.307], [10.978, 8.625, 6.728], [6.216, 2.56, 5.897], [12.414, 5.299, 14.403], [12.423, 11.69, 5.979], [0.445, 5.158, 4.838], [0.453, 14.067, 6.184], [11.216, 10.205, 3.651], [2.009, 14.094, 2.876], [6.624, 6.351, 12.464], [6.809, 11.139, 2.355], [2.207, 11.8, 8.569], [2.924, 7.361, 3.16], [9.052, 0.458, 12.154], [1.707, 2.349, 11.503], [8.728, 2.631, 7.984], [11.256, 2.372, 1.529], [5.259, 9.938, 4.868], [13.107, 5.368, 7.368], [5.254, 8.345, 8.316], [3.976, 4.938, 12.055], [1.813, 13.028, 14.483], [8.772, 9.879, 7.195], [7.977, 12.17, 10.91], [4.564, 6.165, 0.876], [12.429, 7.183, 11.711], [0.881, 9.56, 10.43], [3.004, 14.019, 11.218], [8.827, 2.872, 3.361], [14.241, 10.273, 13.634], [11.444, 2.719, 9.421], [11.808, 8.878, 0.492], [12.578, 2.105, 12.815], [2.597, 2.153, 5.389], [7.973, 8.731, 10.101]], "Se": [[13.39, 4.022, 9.36], [8.284, 13.003, 2.113], [10.659, 1.359, 3.596], [3.317, 4.447, 14.304], [6.714, 14.473, 13.189], [11.161, 6.567, 7.982], [1.319, 1.475, 7.26], [9.291, 3.588, 10.069], [13.369, 11.21, 3.846], [10.125, 11.707, 5.198], [7.138, 9.103, 3.605], [0.593, 6.777, 3.112], [3.806, 1.486, 12.244], [12.854, 9.942, 7.476], [0.26, 2.862, 13.326], [0.857, 6.084, 7.007], [6.62, 2.052, 3.621], [3.739, 0.332, 4.372], [7.82, 7.513, 8.09], [1.968, 0.724, 0.818], [1.76, 12.077, 6.243], [12.85, 13.728, 7.139], [4.533, 5.607, 3.172], [9.101, 4.867, 4.7], [2.607, 9.462, 8.789], [14.142, 6.433, 13.346], [10.743, 6.796, 0.722], [12.766, 4.368, 5.243], [11.176, 7.963, 4.389], [3.371, 12.34, 12.837], [10.326, 10.443, 1.454], [9.19, 3.498, 1.103], [7.722, 4.44, 6.525], [10.847, 2.005, 7.224], [3.429, 8.273, 1.026], [5.526, 10.53, 7.112], [14.112, 12.629, 13.671], [11.851, 0.63, 0.055], [1.586, 9.196, 12.672], [0.842, 0.306, 10.609], [5.172, 12.038, 3.792], [8.689, 7.375, 11.907], [2.242, 11.869, 2.0], [14.016, 9.304, 1.269], [8.849, 14.14, 9.773], [2.325, 4.403, 10.428], [11.098, 3.978, 12.863], [14.454, 0.005, 3.919], [13.082, 3.902, 1.708], [6.995, 1.063, 7.626], [4.507, 7.249, 11.767], [6.441, 10.714, 0.053], [9.629, 10.386, 9.694], [4.053, 13.163, 9.256], [1.613, 3.43, 3.697], [0.256, 11.84, 9.951], [6.825, 6.452, 0.317], [6.215, 4.116, 11.731], [13.873, 7.896, 9.849], [4.181, 3.6, 6.452], [12.09, 9.635, 12.687], [12.104, 0.887, 10.82], [9.679, 12.512, 12.914], [5.873, 9.724, 10.358], [3.175, 8.764, 5.029]]}}, "run_times": ["melt and quench on a learned NEP in LAMMPS, and an anneal on PET-MAD-S 1.6, 6 runs (100 atoms): 713 to 1,383 s each on 4 vCPUs (AMD EPYC, Intel Xeon).", "r²SCAN+rVV10 relaxation in VASP, 6 runs (100 atoms): 389 to 2,825 s each on 16 vCPUs (AMD EPYC, Intel Xeon).", "r²SCAN response to a field in VASP, 4 runs (100 atoms): 1,396 to 2,297 s each on 16 vCPUs (AMD EPYC).", "r²SCAN+rVV10 force constants in VASP, 4 runs (100 atoms): 418 to 488 s each on 16 vCPUs (AMD EPYC, Intel Xeon).", "r²SCAN+rVV10 elastic constants in VASP, 6 runs (100 atoms): 781 to 1,011 s each on 16 vCPUs (AMD EPYC, Intel Xeon).", "HSE06 levels in VASP, 4 runs (100 atoms): 139 to 210 s each on 16 vCPUs (AMD EPYC, Intel Xeon).", "r²SCAN optical spectrum in VASP, 4 runs (100 atoms): 366 to 671 s each on 16 vCPUs (AMD EPYC, Intel Xeon)."]}